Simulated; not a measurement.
{"formula": "Ca5Au2Sn", "space_group": "I4/mcm", "property": "orbital make-up of the electronic states", "method": {"name": "r²SCAN, with Löwdin's projections of the states", "program": "our DFT code", "known_error": "In our tests on 61 crystals, our DFT code and VASP agreed within 0.05 eV on a centre and 1 point on a share nine times in ten, but another choice of orbitals often changes a share by 10 to 60% of itself, and typically moves a centre by 0.1 eV, or by 0.3 for an early metal's d and 0.7 for a metal's p."}, "notes": ["Our DFT code projects the states on free atoms' orbitals, made orthogonal by Löwdin's method, and our own script averages over energy, so counts and shares are approximate.", "A shell's centre is the mean energy of the middle 80% of its filled states, over all its element's atoms, and its marks are the means around their 10% and 90% points. Its count includes its share of the bonds, so a formally empty shell has one too.", "Energies are from the Fermi level, and states are counted down to −12 eV, or −17 for Sn 5s and Sn 5p. A shell may have gaps between its marks, so its centre is a mean and needn't be a level. Weight in a distant band can pull a mark far out, and the centre too.", "Densities of states are of both spins, and are converged to about 5%, except beside narrow peaks and in dips. Those at the Fermi level are averaged over about 0.1 eV, so beside a steep edge they take in its tail.", "The rest of the states lies in shells that aren't named, such as most elements' outer s, or in no orbital, as between the atoms. Most metals' empty p shells aren't projected on, so their neighbours' counts and shares take in part of that weight.", "The empty d shell of Ca is projected on for the shares, and not for the counts.", "The d shell of Ca is wide enough to take in part of the neighbours' states, so its weight at the Fermi level can be too high.", "These states are calculated without spin–orbit coupling, which would split Au 5d and Sn 5p."], "structure": {"cell": {"a": 7.948, "c": 14.763}, "sites": [["Ca", "4c", 0, 0, 0], ["Ca", "16l", 0.1732, 0.6732, 0.1403], ["Au", "8h", 0.3753, 0.8753, 0], ["Sn", "4a", 0, 0, 0.25]], "relaxed_in": "r²SCAN", "starting_structure": "a calculated one from the Alexandria database"}, "values": {"filled_shells": {"Au 5d": {"electrons_per_atom": 9.8, "centre_eV": -4.87, "lower_mark_eV": -5.5, "upper_mark_eV": -4.2}, "Sn 5s": {"electrons_per_atom": 1.8, "centre_eV": -7.09, "lower_mark_eV": -7.4, "upper_mark_eV": -4.4}, "Sn 5p": {"electrons_per_atom": 4.4, "centre_eV": -1.66, "lower_mark_eV": -2.6, "upper_mark_eV": -0.5}}, "states_at_the_fermi_level_per_eV_per_atom": 0.5, "mean_states_per_eV_per_atom_in_ranges_from_the_fermi_level": {"−1.5 to 0 eV": 0.44, "−0.3 to 0 eV": 0.66, "0 to 0.3 eV": 0.43, "0 to 1.5 eV": 0.71}, "shares_at_the_fermi_level_percent": {"Ca 3d": 47, "Sn 5p": 17, "Au 5d": 2, "Sn 5s": 1, "the rest": 34}, "states_at_the_fermi_level_per_eV_per_atom_of_its_element": {"Ca 3d": 0.38, "Au 5d": 0.031, "Sn 5s": 0.024, "Sn 5p": 0.66}}, "ground_state": {"method": "r²SCAN", "program": "our DFT code", "energy_above_hull_meV_per_atom": 13, "magnetic_order": "none"}, "notes_on_the_results": {"notes": ["Within 1.5 eV of the Fermi level the density of states, per eV and atom and averaged over about 0.1 eV, is highest (1.27) at +0.95 eV. It stays above half of that from +0.28 to +1.18 eV. Within 1.5 eV of the Fermi level it is lowest (0.16) at +1.30 eV."]}, "run_times": {"this_property": ["Our DFT code, r²SCAN single point with density of states, 2 runs (16 atoms, 5×5×5 k-mesh, 10×10×10 k-mesh for the density of states): 59 to 66 s each on 16 vCPUs (Intel Xeon).", "Of these, the runs added for the analysis of the shells (methods run: r²SCAN) used 18 vCPU-minutes.", "Of these, the runs added for the analysis of the Fermi level (methods run: r²SCAN) used 16 vCPU-minutes.", "A calculation may also rest on runs that weren't added for it."]}}